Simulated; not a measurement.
{"formula": "Li2(OH)At", "space_group": "Pnma", "property": "electric field gradients and quadrupole couplings", "method": {"name": "r²SCAN", "program": "dft", "known_error": "In our tests on 74 crystals, 83 quadrupole couplings of various elements lay typically 10% from the measured ones, and within 25% four times in five, though small ones can be far off."}, "notes": ["The gradients are for atoms at rest. Vzz is the tensor's principal value of largest size. A coupling is the size of eQVzz/h, for the isotope's tabulated quadrupole moment Q (Stone, IAEA, INDC(NDS)-0833, 2021).", "Spin–orbit coupling is left out, which can move the gradients at and beside At. In our tests it moved some heavy elements' by next to nothing, and Bi's in Bi₂Se₃ by over half.", "We haven't compared a gradient at At with measurement, so the known error doesn't cover it.", "Our tests had no ²H. Where water or a CH₃, NH₃ or NH₄ group turns, a measured coupling is an average, and can be far smaller.", "The remaining notes are on the crystal's structure and ground state.", "Nearly all the compounds of At from which the hull is built are copies of like elements' compounds, so a missing competing phase is likelier than usual.", "Spin–orbit coupling, left out unless a result names it, is strong in At. In our r²SCAN tests it raised four astatides' formation energies by 0.2 eV per At atom, lowered KAtF₄'s by as much, and narrowed the astatides' gaps by up to 0.9 eV.", "The gap in r²SCAN is typically 20 to 30% too narrow, by our tests.", "With spin–orbit coupling a gap in r²SCAN is usually too narrow, so it needn't be nearer the real one than the gap without."], "caution": "Some of these results are doubtful; see the notes after them.", "structure": {"cell": {"a": 10.522, "b": 5.583, "c": 6.885}, "sites": [["Li", "8d", 0.1077, 0.0008, 0.0586], ["O", "4c", 0.4809, 0.25, 0.4223], ["H", "4c", 0.4511, 0.25, 0.2892], ["At", "4c", 0.3315, 0.25, 0.92]], "relaxed_in": "r²SCAN", "starting_structure": "a guess, made by putting other elements into another crystal's structure, with its cell estimated from like compounds, by learned potentials and a fit to DFT's volumes"}, "values": {"sites": {"Li": {"Vzz_1e21_V_per_m2": 0.21, "asymmetry": 0.88, "Vzz_axis": "at 89° to its shortest bond (to O)", "isotope": "7Li", "quadrupole_coupling_size_MHz": 0.206, "highest_NQR_line_MHz": 0.115}, "O": {"Vzz_1e21_V_per_m2": 12.5, "asymmetry": 0.06, "isotope": "17O", "quadrupole_coupling_size_MHz": 7.77, "highest_NQR_line_MHz": 2.33}, "H": {"Vzz_1e21_V_per_m2": 4.26, "asymmetry": 0.0, "isotope": "2H", "quadrupole_coupling_size_MHz": 0.295, "highest_NQR_line_MHz": 0.221}, "At": {"Vzz_1e21_V_per_m2": 18.9, "asymmetry": 0.13}}}, "ground_state": {"method": "r²SCAN", "program": "dft", "energy_above_hull_meV_per_atom": 0, "magnetic_order": "none"}, "notes_on_the_results": {"notes": ["Where the asymmetry is near 1, Vzz's sign and axis say little."]}, "run_times": {"this_property": ["r²SCAN single point with electric field gradients (20 atoms, 108 k-points): 28 s on 4 vCPUs (Intel Xeon)."]}}